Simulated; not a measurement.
{"material": "amorphous SiO₂/largely crystalline HfO₂ with an oxide layer of 50% Al and 50% B", "family": "dipole layers between amorphous silica and largely crystalline hafnia", "design": {"dopant": "Al", "codopant": "B", "share": 50}, "added_cations_1e14_per_cm2": {"Al": 3.63, "B": 3.63}, "method": "Learned potentials made this structure. NEP89 quenched the two films, and PET-MAD relaxed them, and then, with every mass set to 25 u, melted the middle of the stack at 5000 K, held it at 3200 K for 4.5 ps, cooled it to 1400 K in 9 ps and then to 100 K, and relaxed it. r²SCAN at 500 eV (PAW, Γ point, dipole correction) then relaxed it for up to 12 steps, towards 0.12 eV/Å. Atoms tagged 0 stayed where the potentials put them, and those tagged 2 moved as one body. The undoped stacks' and crystalline oxides' values were calculated beforehand in the DFT code, with the same PAW files. A threshold shift is the vacuum step of a blank, which is the same stack with a layer of HfO₂, less this stack's.", "check_against_measurements": "This method missed its check: for six elements, differences between mean shifts were 0.32 V off, where 0.25 was allowed and predicting no change gives 0.44. That supports a large change's direction, and not its size. The other quantities are unchecked. Measured with Al alone, in other stacks: +40 mV for each 10¹⁴/cm² (Suarez-Segovia et al., IEEE Electron Device Letters), and +0.12 V for 0.56 nm of its oxide (Zheng et al., IEEE Transactions on Electron Devices, 2022). No measured shift was compared for B.", "limits": "There is no silicon channel, gate metal or fixed charge, and the layer was put at the interface by hand. The potentials have no explicit long-range electrostatics. PET-MAD's energies favour large dipoles more than r²SCAN's do, so it probably exaggerates differences between layers. The slab's free faces can set its gap. The melt's height is fixed by an assumed volume for each oxide, which the added thickness mostly repeats.", "note": "This is one small glass. Its step scatters from glass to glass by 0.6 to 1.2 V, depending on the layer, so only the mean of many is a prediction. A state's shares are as the DFT code divides it among the atoms, and another division would give other shares.", "zero_of_the_shifts": "The blank only adds HfO₂ to HfO₂, which should shift nothing, yet its vacuum step lies 0.26 ± 0.05 V from that of the stack with no layer, for an unknown cause. So the zero of these shifts is unsure by about that much, and those from the blank were mostly more negative than the measured ones.", "threshold_shift_of_all_cells_V": {"mean": 0.003, "standard_error": 0.094, "cells": 128, "mean_from_the_stack_with_no_layer": 0.268}, "r2SCAN": {"vacuum_step_hafnia_less_silica_eV": -1.073, "slab_gap_eV": 4.436, "highest_filled_state_shares": {"O": 0.95, "Si": 0.0, "Hf": 0.05, "Al": 0.0, "B": 0.0}, "lowest_empty_state_shares": {"O": 0.4, "Si": 0.0, "Hf": 0.6, "Al": 0.0, "B": 0.0}, "threshold_shift_V": -0.349, "largest_force_left_eV_per_angstrom": 0.466, "dopants": {"Al": {"effective_coordination_number": 4.12, "oxygen_bond_angstrom": 1.795, "share_of_its_oxygens_on_Si": 0.07, "share_of_its_oxygens_on_Hf": 0.71}, "B": {"effective_coordination_number": 2.93, "oxygen_bond_angstrom": 1.365, "share_of_its_oxygens_on_Si": 0.08, "share_of_its_oxygens_on_Hf": 0.92}}, "Si_O_Si_bridges": 47, "oxygens_on_one_Si": 2, "O_O_bonds": 0}, "structure_from_the_learned_potentials": {"cell_angstrom": [10.5, 10.5, 29.0], "elements": "O O Si O O O O O O Si Si O Si Si Si O O O Si O O O Si O O O Si Si O O Si O O O Si O Si O O Si O O O O O Si O Si O Si Si O O Si Si Si O O O O O Si O O O O Si Si O O O O Hf Hf O Hf O O Hf O Hf O O Hf Hf O Hf O Hf O O O O O O Hf O O O O O Hf O Hf O O Hf Hf O O Hf O O O O O O O O O Hf O O O O Hf O O Hf Hf Hf O O Hf O Hf Hf O O O O O Hf O O O O O O Al Al O Al O B O B Al O O O O B B", "tags": "10000100011111010100010000011110100100011101110110011100100100010010101011121212111122212122221111112211112121212221212212112212111122222222112211111111111111111111", "positions_angstrom": [[5.251, 4.58, 10.351], [2.27, 1.735, 8.604], [4.449, 5.534, 6.407], [8.019, 7.15, 5.414], [8.524, 3.012, 6.639], [10.006, 5.292, 10.592], [5.318, 6.712, 5.666], [0.569, 9.319, 8.854], [6.514, 10.289, 7.904], [2.922, 0.762, 9.732], [2.06, 7.883, 11.963], [5.693, 8.548, 9.792], [0.63, 2.816, 12.821], [2.083, 0.275, 12.561], [6.81, 8.898, 8.722], [7.488, 2.526, 13.9], [5.598, 1.404, 6.041], [8.32, 9.054, 9.357], [6.651, 0.181, 6.306], [6.735, 7.722, 7.612], [9.37, 0.597, 8.058], [3.673, 0.676, 13.054], [8.494, 4.187, 7.751], [1.124, 5.967, 8.53], [9.398, 8.479, 7.105], [2.342, 7.92, 7.383], [1.857, 1.486, 7.016], [9.623, 3.7, 10.427], [4.331, 1.103, 10.453], [2.088, 6.621, 12.982], [7.154, 3.024, 12.348], [7.057, 4.287, 8.452], [6.64, 4.537, 12.51], [2.818, 5.676, 6.313], [5.484, 4.293, 8.796], [0.658, 9.097, 17.478], [4.62, 2.615, 6.539], [8.17, 0.663, 5.87], [8.886, 5.684, 7.335], [5.133, 8.31, 11.269], [1.676, 9.23, 12.753], [4.093, 4.998, 12.631], [1.88, 10.378, 6.785], [3.53, 8.134, 11.309], [0.274, 2.884, 11.223], [0.925, 5.976, 10.134], [4.791, 5.529, 8.002], [2.507, 5.151, 12.425], [5.531, 9.702, 12.04], [1.972, 9.331, 8.018], [1.638, 6.504, 7.063], [8.26, 3.124, 11.164], [1.143, 1.348, 13.245], [5.43, 5.308, 11.792], [9.27, 1.555, 6.735], [6.573, 7.714, 5.992], [1.028, 7.473, 10.771], [0.367, 1.914, 6.458], [4.869, 4.063, 5.807], [6.038, 1.873, 12.07], [4.868, 2.918, 8.141], [9.285, 6.987, 6.453], [3.149, 9.836, 9.01], [5.755, 6.9, 11.788], [9.59, 3.572, 8.779], [6.321, 9.27, 5.52], [4.942, 0.712, 11.907], [9.541, 9.507, 8.361], [1.929, 0.581, 10.98], [3.066, 2.214, 6.219], [2.145, 5.137, 10.828], [0.346, 6.641, 6.061], [5.011, 4.525, 19.484], [8.644, 4.222, 19.459], [8.196, 5.436, 17.833], [3.236, 0.828, 22.049], [6.596, 8.488, 19.607], [8.486, 9.92, 21.57], [4.751, 9.517, 19.413], [6.735, 7.515, 23.583], [9.087, 2.341, 15.475], [1.974, 10.362, 15.272], [10.262, 5.833, 19.767], [6.742, 1.755, 18.308], [10.236, 6.076, 22.06], [3.232, 4.702, 23.534], [8.489, 3.411, 23.156], [4.8, 9.871, 15.569], [4.987, 8.663, 23.154], [6.787, 3.344, 19.695], [1.487, 7.192, 21.768], [4.985, 1.947, 21.763], [4.986, 7.194, 21.765], [3.234, 9.952, 23.517], [6.765, 8.548, 15.845], [8.387, 9.611, 19.5], [10.467, 1.554, 16.634], [1.53, 6.072, 17.779], [9.777, 6.39, 16.368], [2.902, 5.413, 15.801], [10.234, 7.514, 23.583], [3.236, 6.075, 22.06], [3.277, 0.523, 19.99], [1.688, 4.694, 19.485], [2.421, 3.978, 17.56], [6.866, 0.593, 19.975], [6.735, 6.078, 22.057], [3.35, 1.844, 18.364], [10.24, 2.262, 23.576], [3.6, 2.056, 16.114], [8.486, 8.666, 23.155], [3.261, 3.256, 19.789], [8.491, 4.67, 21.577], [1.49, 1.946, 21.758], [1.482, 9.918, 21.57], [5.066, 3.075, 17.942], [6.738, 9.958, 23.526], [10.218, 8.544, 19.758], [4.991, 9.919, 21.571], [10.241, 4.704, 23.534], [1.416, 9.786, 19.43], [3.236, 2.258, 23.583], [6.628, 5.9, 19.873], [7.026, 2.055, 16.068], [4.982, 4.668, 21.577], [4.985, 3.411, 23.158], [5.165, 8.428, 17.517], [6.736, 4.705, 23.528], [10.383, 7.308, 18.101], [4.309, 4.036, 16.28], [6.624, 7.015, 18.163], [3.352, 5.794, 19.958], [8.485, 7.195, 21.766], [10.238, 0.827, 22.05], [6.736, 2.264, 23.579], [1.486, 8.662, 23.154], [6.736, 0.829, 22.051], [3.238, 7.512, 23.586], [10.235, 9.956, 23.525], [8.487, 1.946, 21.763], [1.529, 1.024, 18.315], [7.882, 0.062, 17.731], [1.489, 3.411, 23.156], [1.486, 4.667, 21.575], [0.116, 3.352, 19.346], [5.238, 5.525, 17.608], [8.462, 8.136, 17.837], [3.0, 8.618, 19.286], [5.584, 3.604, 14.854], [0.509, 10.337, 16.148], [3.536, 0.497, 15.293], [9.39, 10.09, 15.441], [8.183, 9.372, 16.44], [10.009, 0.598, 19.786], [8.988, 5.353, 16.637], [1.779, 3.919, 13.143], [6.578, 2.728, 14.967], [10.34, 1.818, 18.464], [8.647, 2.551, 18.22], [8.953, 4.191, 15.967], [4.949, 0.567, 18.135], [9.901, 2.995, 13.795], [5.519, 8.984, 16.275], [2.206, 5.233, 16.931]]}, "structure_after_r2SCAN": {"cell_angstrom": [10.5, 10.5, 29.0], "elements": "O O Si O O O O O O Si Si O Si Si Si O O O Si O O O Si O O O Si Si O O Si O O O Si O Si O O Si O O O O O Si O Si O Si Si O O Si Si Si O O O O O Si O O O O Si Si O O O O Hf Hf O Hf O O Hf O Hf O O Hf Hf O Hf O Hf O O O O O O Hf O O O O O Hf O Hf O O Hf Hf O O Hf O O O O O O O O O Hf O O O O Hf O O Hf Hf Hf O O Hf O Hf Hf O O O O O Hf O O O O O O Al Al O Al O B O B Al O O O O B B", "tags": "10000100011111010100010000011110100100011101110110011100100100010010101011121212111122212122221111112211112121212221212212112212111122222222112211111111111111111111", "positions_angstrom": [[5.273, 4.626, 10.342], [2.27, 1.735, 8.604], [4.449, 5.534, 6.407], [8.019, 7.15, 5.414], [8.524, 3.012, 6.639], [10.084, 5.313, 10.594], [5.318, 6.712, 5.666], [0.569, 9.319, 8.854], [6.514, 10.289, 7.904], [2.907, 0.754, 9.782], [2.104, 7.878, 12.002], [5.674, 8.591, 9.776], [0.756, 2.878, 12.712], [2.119, 0.281, 12.805], [6.81, 8.898, 8.722], [7.704, 2.648, 13.76], [5.598, 1.404, 6.041], [8.318, 9.049, 9.353], [6.651, 0.181, 6.306], [6.735, 7.722, 7.612], [9.37, 0.597, 8.058], [3.777, 0.882, 13.077], [8.494, 4.187, 7.751], [1.124, 5.967, 8.53], [9.398, 8.479, 7.105], [2.342, 7.92, 7.383], [1.857, 1.486, 7.016], [9.721, 3.727, 10.393], [4.353, 1.178, 10.406], [2.101, 6.563, 12.964], [7.256, 3.094, 12.228], [7.057, 4.287, 8.452], [6.816, 4.634, 12.359], [2.818, 5.676, 6.313], [5.484, 4.293, 8.796], [1.077, 9.477, 17.248], [4.62, 2.615, 6.539], [8.17, 0.663, 5.87], [8.886, 5.684, 7.335], [5.165, 8.37, 11.272], [1.761, 9.199, 12.842], [4.236, 5.129, 12.62], [1.88, 10.378, 6.785], [3.586, 8.094, 11.363], [0.415, 2.921, 11.115], [0.998, 6.009, 10.139], [4.791, 5.529, 8.002], [2.646, 5.152, 12.369], [5.517, 9.796, 12.006], [1.972, 9.331, 8.018], [1.638, 6.504, 7.063], [8.374, 3.095, 11.081], [0.972, 1.351, 13.162], [5.551, 5.403, 11.742], [9.27, 1.555, 6.735], [6.573, 7.714, 5.992], [1.091, 7.503, 10.779], [0.367, 1.914, 6.458], [4.869, 4.063, 5.807], [6.103, 1.963, 12.031], [4.868, 2.918, 8.141], [9.285, 6.987, 6.453], [3.149, 9.836, 9.01], [5.887, 6.992, 11.759], [9.59, 3.572, 8.779], [6.321, 9.27, 5.52], [4.975, 0.827, 11.856], [9.541, 9.507, 8.361], [2.071, 0.506, 11.131], [3.066, 2.214, 6.219], [2.254, 5.179, 10.779], [0.346, 6.641, 6.061], [5.329, 4.919, 19.249], [8.969, 4.649, 19.193], [8.473, 5.866, 17.61], [3.542, 1.255, 21.811], [6.864, 8.916, 19.347], [8.792, 10.347, 21.332], [4.992, 9.885, 19.229], [7.041, 7.942, 23.346], [9.277, 2.867, 15.382], [2.236, 10.619, 14.826], [10.57, 6.242, 19.539], [7.05, 2.125, 18.084], [10.542, 6.503, 21.822], [3.538, 5.129, 23.296], [8.795, 3.838, 22.919], [5.077, 10.166, 15.396], [5.293, 9.09, 22.916], [7.142, 3.744, 19.418], [1.793, 7.619, 21.53], [5.29, 2.374, 21.526], [5.292, 7.621, 21.528], [3.54, 10.379, 23.279], [6.97, 8.749, 15.912], [8.694, 10.0, 19.286], [10.66, 1.764, 16.302], [1.827, 6.408, 17.536], [10.07, 6.853, 16.165], [3.214, 5.78, 15.562], [10.54, 7.941, 23.345], [3.542, 6.502, 21.822], [3.552, 0.926, 19.746], [2.015, 5.057, 19.252], [2.739, 4.323, 17.299], [7.227, 1.015, 19.75], [7.041, 6.505, 21.82], [3.658, 2.215, 18.112], [10.546, 2.688, 23.339], [3.858, 2.322, 15.91], [8.792, 9.093, 22.917], [3.565, 3.644, 19.546], [8.797, 5.097, 21.34], [1.796, 2.373, 21.52], [1.787, 10.344, 21.332], [5.363, 3.443, 17.713], [7.044, 10.385, 23.288], [10.552, 8.972, 19.538], [5.297, 10.346, 21.333], [10.547, 5.131, 23.297], [1.706, 10.226, 19.198], [3.542, 2.685, 23.346], [6.905, 6.313, 19.638], [7.257, 2.368, 15.928], [5.288, 5.095, 21.34], [5.291, 3.838, 22.921], [5.227, 8.737, 17.38], [7.042, 5.132, 23.29], [10.743, 7.711, 17.901], [4.606, 4.398, 16.059], [6.878, 7.443, 17.923], [3.661, 6.179, 19.704], [8.79, 7.622, 21.528], [10.544, 1.254, 21.813], [7.042, 2.691, 23.342], [1.792, 9.088, 22.917], [7.042, 1.256, 21.814], [3.544, 7.939, 23.348], [10.541, 10.383, 23.288], [8.793, 2.373, 21.526], [1.814, 1.467, 18.041], [8.205, 0.415, 17.482], [1.795, 3.837, 22.918], [1.792, 5.093, 21.337], [0.399, 3.749, 19.039], [5.549, 5.882, 17.346], [8.792, 8.484, 17.716], [3.238, 8.994, 19.18], [5.793, 3.784, 14.628], [0.762, 10.57, 15.818], [3.823, 0.803, 15.008], [9.726, 10.01, 15.211], [8.471, 9.616, 16.283], [10.288, 1.025, 19.509], [9.237, 5.846, 16.399], [2.085, 3.781, 12.997], [6.788, 2.926, 14.788], [10.629, 2.194, 18.149], [8.972, 3.0, 17.8], [9.093, 4.749, 15.646], [5.275, 0.926, 17.947], [10.1, 3.381, 13.665], [5.689, 9.272, 16.185], [2.514, 5.588, 16.687]]}, "run_times": ["melt and quench of 2 cells with the learned potential PET-MAD, 64 runs (164 atoms): 2,103 to 6,297 s each on 4 vCPUs (AMD EPYC, Intel Xeon).", "r²SCAN relaxation, 128 runs (164 atoms): 118 to 925 s each on 16 vCPUs (AMD EPYC, Intel Xeon).", "HSE06 single point, 4 runs (164 atoms): 369 to 558 s each on 16 vCPUs (AMD EPYC)."]}